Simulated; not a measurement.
{"formula": "Ba4AuZn3", "space_group": "Pmm2", "property": "electric field gradients and quadrupole couplings", "method": {"name": "r²SCAN", "program": "dft", "known_error": "These runs use's own PAW data, which differ from the ground state's."}, "notes": ["The gradients are for atoms at rest. Vzz is the tensor's principal value of largest size. A coupling is the size of eQVzz/h, for the isotope's tabulated quadrupole moment Q (Stone, IAEA, INDC(NDS)-0833, 2021). A site's number counts its element's sites in the structure's order.", "Spin–orbit coupling is left out, which can move the gradients at and beside Au. In our tests it moved some heavy elements' by next to nothing, and Bi's in Bi₂Se₃ by over half."], "values": {"sites": {"Ba1": {"Vzz_1e21_V_per_m2": -5.89, "asymmetry": 0.8, "isotope": "137Ba", "quadrupole_coupling_size_MHz": 33.6, "highest_NQR_line_MHz": 18.5}, "Ba2": {"Vzz_1e21_V_per_m2": -6.97, "asymmetry": 0.2, "isotope": "137Ba", "quadrupole_coupling_size_MHz": 39.8, "highest_NQR_line_MHz": 20.0}, "Ba3": {"Vzz_1e21_V_per_m2": -4.76, "asymmetry": 0.04, "isotope": "137Ba", "quadrupole_coupling_size_MHz": 27.1, "highest_NQR_line_MHz": 13.6}, "Ba4": {"Vzz_1e21_V_per_m2": -5.76, "asymmetry": 0.15, "isotope": "137Ba", "quadrupole_coupling_size_MHz": 32.9, "highest_NQR_line_MHz": 16.5}, "Au": {"Vzz_1e21_V_per_m2": -13.7, "asymmetry": 0.17, "Vzz_axis": "along b", "isotope": "197Au", "quadrupole_coupling_size_MHz": 182, "highest_NQR_line_MHz": 91.3}, "Zn1": {"Vzz_1e21_V_per_m2": -3.07, "asymmetry": 0.6, "isotope": "67Zn", "quadrupole_coupling_size_MHz": 9.06, "highest_NQR_line_MHz": 2.56}, "Zn2": {"Vzz_1e21_V_per_m2": -4.71, "asymmetry": 0.04, "isotope": "67Zn", "quadrupole_coupling_size_MHz": 13.9, "highest_NQR_line_MHz": 4.16}, "Zn3": {"Vzz_1e21_V_per_m2": -4.69, "asymmetry": 0.17, "isotope": "67Zn", "quadrupole_coupling_size_MHz": 13.8, "highest_NQR_line_MHz": 4.13}}}, "structure": {"cell": {"a": 5.11, "b": 4.645, "c": 11.686}, "sites": [["Ba", "1a", 0, 0, 0], ["Ba", "1b", 0, 0.5, 0.2928], ["Ba", "1c", 0.5, 0, 0.5042], ["Ba", "1d", 0.5, 0.5, 0.7951], ["Au", "1a", 0, 0, 0.7074], ["Zn", "1b", 0, 0.5, 0.5966], ["Zn", "1c", 0.5, 0, 0.1932], ["Zn", "1d", 0.5, 0.5, 0.1008]], "relaxed_in": "r²SCAN", "starting_structure": "a calculated one from the Alexandria database"}, "ground_state": {"method": "r²SCAN", "program": "dft", "energy_above_hull_meV_per_atom": 22, "magnetic_order": "none"}, "notes_on_the_results": {"notes": ["By Löwdin's projections in the DFT code, Au's d orbitals hold 9.72 electrons, and dxy + dx²−y² − (dxz + dyz)/2 − dz² is 0.00, with z along the axis of Vzz. These counts move charge from anions to cations, so they compare only between sites with like neighbours, and to about 0.03 electron. A positive imbalance makes Vzz more positive, but uneven p orbitals, which aren't counted, often outweigh it.", "The gradient at Au is less sure than the known error says. Those of linear gold(I) were 11 to 38% too small, and those of square-planar gold(III) up to 1.9 mm/s off, most of all where the measured one is near zero.", "At Ba1, Ba2, Ba3, Ba4, Zn1, Zn2 and Zn3, a coarser mesh of k-points may change the gradient by up to a quarter, or by 0.04 × 10²¹ V/m² where it is small."]}, "run_times": {"this_property": ["r²SCAN single point with electric field gradients (8 atoms, 1,430 k-points): 3.3 min on 4 vCPUs (Intel Xeon).", "r²SCAN single point with electric field gradients on a coarser k-mesh as a check (8 atoms, 648 k-points): 90 s on 4 vCPUs (Intel Xeon).", "r²SCAN single point (8 atoms, 336 k-points): 73 s on 4 vCPUs (AMD EPYC).", "Together these used 24 vCPU-minutes."]}}